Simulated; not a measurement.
{"formula": "Sr3Ca3Ag4", "space_group": "Amm2", "property": "orbital make-up of the electronic states", "method": {"name": "r²SCAN, with Löwdin's projections of the states", "program": "our DFT code", "known_error": "In our tests on 61 crystals, our DFT code and VASP agreed within 0.05 eV on a centre and 1 point on a share nine times in ten, but another choice of orbitals often changes a share by 10 to 60% of itself, and typically moves a centre by 0.1 eV, or by 0.3 for an early metal's d and 0.7 for a metal's p."}, "notes": ["Our DFT code projects the states on free atoms' orbitals, made orthogonal by Löwdin's method, and our own script averages over energy, so counts and shares are approximate.", "A shell's centre is the mean energy of the middle 80% of its filled states, over all its element's atoms, and its marks are the means around their 10% and 90% points. Its count includes its share of the bonds, so a formally empty shell has one too.", "Energies are from the Fermi level, and states are counted down to −12 eV. A shell may have gaps between its marks, so its centre is a mean and needn't be a level. Weight in a distant band can pull a mark far out, and the centre too.", "Densities of states are of both spins, and are converged to about 5%, except beside narrow peaks and in dips. Those at the Fermi level are averaged over about 0.1 eV, so beside a steep edge they take in its tail.", "The rest of the states lies in shells that aren't named, such as most elements' outer s, or in no orbital, as between the atoms. Most metals' empty p shells aren't projected on, so their neighbours' counts and shares take in part of that weight.", "The empty d shells of Sr and Ca are projected on for the shares, and not for the counts.", "The d shells of Sr and Ca are wide enough to take in part of the neighbours' states, so their weight at the Fermi level can be too high."], "structure": {"cell": {"a": 4.56, "b": 11.81, "c": 11.822}, "sites": [["Sr", "2a", 0, 0, 0], ["Sr", "4d", 0, 0.1687, 0.3358], ["Ca", "2a", 0, 0, 0.6653], ["Ca", "4e", 0.5, 0.2459, 0.5864], ["Ag", "2b", 0.5, 0, 0.213], ["Ag", "2b", 0.5, 0, 0.4643], ["Ag", "4e", 0.5, 0.1209, 0.829]], "relaxed_in": "r²SCAN", "starting_structure": "a calculated one from the Alexandria database"}, "values": {"filled_shells": {"Ag 4d": {"electrons_per_atom": 9.9, "centre_eV": -5.01, "lower_mark_eV": -5.4, "upper_mark_eV": -4.7}}, "states_at_the_fermi_level_per_eV_per_atom": 0.77, "mean_states_per_eV_per_atom_in_ranges_from_the_fermi_level": {"−1.5 to 0 eV": 0.46, "−0.3 to 0 eV": 0.55, "0 to 0.3 eV": 0.69, "0 to 1.5 eV": 1.0}, "shares_at_the_fermi_level_percent": {"Sr 4d": 31, "Ca 3d": 28, "Ag 4d": 2, "the rest": 39}, "states_at_the_fermi_level_per_eV_per_atom_of_its_element": {"Sr 4d": 0.79, "Ca 3d": 0.73, "Ag 4d": 0.032}}, "ground_state": {"method": "r²SCAN", "program": "our DFT code", "energy_above_hull_meV_per_atom": 9, "magnetic_order": "none"}, "notes_on_the_results": {"notes": ["Within 1.5 eV of the Fermi level the density of states, per eV and atom and averaged over about 0.1 eV, is highest (1.41) at +0.90 eV. Within 1.5 eV of the Fermi level it is lowest (0.27) at −0.80 eV."]}, "run_times": {"this_property": ["Our DFT code, r²SCAN single point with density of states, 2 runs (10 atoms, 200 k-points, 960-point k-mesh for the density of states): 57 to 66 s each on 16 vCPUs (AMD EPYC).", "Of these, the runs added for the analysis of the shells (methods run: r²SCAN) used 18 vCPU-minutes.", "Of these, the runs added for the analysis of the Fermi level (methods run: r²SCAN) used 15 vCPU-minutes.", "A calculation may also rest on runs that weren't added for it."]}}